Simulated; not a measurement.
{"material": "amorphous SiO₂/largely crystalline HfO₂ with an oxide layer of 75% La and 25% Sm", "family": "dipole layers between amorphous silica and largely crystalline hafnia", "design": {"dopant": "La", "codopant": "Sm", "share": 25}, "added_cations_1e14_per_cm2": {"La": 5.44, "Sm": 1.81}, "method": "Learned potentials made this structure. NEP89 quenched the two films, and PET-MAD relaxed them, and then, with every mass set to 25 u, melted the middle of the stack at 5000 K, held it at 3200 K for 4.5 ps, cooled it to 1400 K in 9 ps and then to 100 K, and relaxed it. r²SCAN in our DFT code at 500 eV (PAW, Γ point, dipole correction) then relaxed it for up to 12 steps, towards 0.12 eV/Å. Atoms tagged 0 stayed where the potentials put them, and those tagged 2 moved as one body. The undoped stacks' and crystalline oxides' values were calculated beforehand in our DFT code, with the same PAW files. A threshold shift is the vacuum step of a blank, which is the same stack with a layer of HfO₂, less this stack's. The learned potential is poor for open 4f shells, so it melted Y in place of Sm, and only the DFT relaxation tells the two apart. There Sm is trivalent, with its 4f electrons held in the core, so their levels are left out of the gap.", "check_against_measurements": "This method missed its check: for six elements, differences between mean shifts were 0.32 V off, where 0.25 was allowed and predicting no change gives 0.44. That supports a large change's direction, and not its size. The other quantities are unchecked. No measured shift was compared for Sm.", "limits": "There is no silicon channel, gate metal or fixed charge, and the layer was put at the interface by hand. The potentials have no explicit long-range electrostatics. PET-MAD's energies favour large dipoles more than r²SCAN's do, so it probably exaggerates differences between layers. The slab's free faces can set its gap. The melt's height is fixed by an assumed volume for each oxide, which the added thickness mostly repeats.", "note": "This is one small glass. Its step scatters from glass to glass by 0.6 to 1.2 V, depending on the layer, so only the mean of many is a prediction. A state's shares are as our DFT code divides it among the atoms, and another division would give other shares.", "caution": "Some of these results are doubtful; see the notes after them.", "zero_of_the_shifts": "The blank only adds HfO₂ to HfO₂, which should shift nothing, yet its vacuum step lies 0.26 ± 0.05 V from that of the stack with no layer, for an unknown cause. So the zero of these shifts is unsure by about that much, and those from the blank were mostly more negative than the measured ones.", "threshold_shift_of_all_cells_V": {"mean": -0.629, "standard_error": 0.072, "cells": 127, "mean_from_the_stack_with_no_layer": -0.373}, "r2SCAN": {"vacuum_step_hafnia_less_silica_eV": -0.55, "slab_gap_eV": 4.285, "highest_filled_state_shares": {"Si": 0.01, "O": 0.93, "Hf": 0.01, "La": 0.05, "Sm": 0.0}, "lowest_empty_state_shares": {"Si": 0.0, "O": 0.4, "Hf": 0.44, "La": 0.13, "Sm": 0.02}, "threshold_shift_V": -1.592, "largest_force_left_eV_per_angstrom": 0.1, "dopants": {"La": {"effective_coordination_number": 5.29, "oxygen_bond_angstrom": 2.418, "share_of_its_oxygens_on_Si": 0.44, "share_of_its_oxygens_on_Hf": 0.56}, "Sm": {"effective_coordination_number": 4.98, "oxygen_bond_angstrom": 2.327, "share_of_its_oxygens_on_Si": 0.09, "share_of_its_oxygens_on_Hf": 0.91}}, "Si_O_Si_bridges": 42, "oxygens_on_one_Si": 12, "O_O_bonds": 0}, "structure_from_the_learned_potentials": {"cell_angstrom": [10.5, 10.5, 30.0], "elements": "Si Si O O O Si O Si Si O O Si O O Si O O O O O O Si O O Si Si Si Si O O O Si O O O O Si O Si O O O O O Si O O O Si O O Si O Si O O Si O O O Si O Si O O O O O Si O Si O Hf O Hf O O O O O O O O O Hf Hf Hf Hf O O O O O O O Hf Hf Hf O O O O O Hf Hf O O O O Hf O Hf O O O Hf O Hf Hf O Hf O O Hf O O O O Hf Hf Hf O Hf O O O O O Hf O Hf O O O O La La Sm O La La O O O O O La O Sm O O O O La", "tags": "11010011101110000100101101000010011000100000001101111100010111110011101111111111112121212122211211222122222122221212212212121221212111212111122211111111111111111111", "positions_angstrom": [[10.001, 3.562, 12.433], [5.726, 7.5, 9.847], [6.332, 1.3, 5.484], [5.914, 6.54, 13.418], [5.314, 8.679, 8.691], [4.929, 1.329, 6.338], [5.865, 3.934, 13.988], [7.394, 3.688, 10.714], [0.413, 9.977, 11.867], [9.841, 3.925, 7.211], [6.78, 4.906, 11.594], [10.066, 1.358, 14.36], [2.703, 3.892, 12.489], [1.359, 10.039, 5.73], [8.41, 9.022, 7.678], [3.289, 8.158, 5.911], [5.456, 6.79, 6.707], [8.574, 3.22, 11.753], [3.045, 9.826, 7.924], [9.927, 9.384, 7.249], [4.471, 6.569, 10.28], [8.284, 3.799, 7.673], [5.142, 1.276, 12.467], [0.468, 2.503, 11.647], [10.483, 0.13, 6.376], [5.838, 8.085, 12.816], [7.74, 1.018, 6.258], [6.879, 6.454, 7.402], [4.402, 2.863, 6.418], [0.426, 1.409, 7.246], [1.043, 0.397, 10.622], [3.821, 6.833, 6.69], [3.861, 0.31, 5.647], [8.228, 5.282, 13.897], [10.079, 2.929, 13.929], [8.003, 7.577, 7.073], [0.567, 2.962, 7.637], [3.082, 6.84, 8.168], [0.168, 1.748, 10.255], [7.867, 2.301, 7.245], [8.279, 9.181, 9.27], [9.19, 0.723, 5.505], [6.716, 6.516, 9.021], [3.444, 5.372, 6.063], [4.472, 10.071, 8.697], [1.948, 3.514, 7.063], [8.599, 0.766, 14.689], [4.504, 0.3, 10.184], [2.856, 9.693, 6.293], [7.035, 0.178, 11.04], [6.249, 2.549, 10.447], [3.387, 5.79, 9.37], [6.342, 8.056, 11.232], [8.522, 5.577, 15.563], [8.104, 3.951, 9.264], [0.556, 2.949, 9.255], [3.469, 4.04, 7.013], [1.362, 8.755, 12.049], [7.447, 10.14, 7.04], [0.752, 8.41, 14.833], [6.708, 5.091, 13.257], [9.203, 1.127, 9.917], [1.883, 5.186, 11.959], [2.367, 6.332, 12.964], [3.98, 4.497, 8.518], [5.157, 0.792, 7.871], [2.159, 5.43, 10.354], [9.359, 9.594, 11.592], [5.719, 1.105, 10.981], [7.414, 4.981, 6.977], [8.446, 10.265, 10.434], [4.319, 8.532, 12.88], [7.436, 8.374, 19.675], [2.505, 2.438, 20.833], [9.159, 0.802, 17.072], [6.726, 9.09, 13.756], [9.381, 7.896, 20.778], [7.475, 6.824, 15.815], [5.95, 7.8, 20.841], [1.762, 5.275, 16.777], [4.086, 7.482, 18.658], [9.465, 0.981, 19.02], [2.48, 9.402, 24.508], [9.596, 2.573, 20.98], [2.478, 2.717, 22.982], [1.335, 4.546, 18.555], [5.977, 7.966, 22.988], [1.289, 7.282, 16.436], [4.228, 6.563, 22.502], [5.976, 2.388, 20.937], [9.48, 9.398, 24.512], [7.728, 9.085, 22.695], [2.477, 1.341, 24.454], [2.443, 7.797, 20.843], [3.061, 7.224, 15.386], [4.23, 0.052, 24.079], [4.297, 6.358, 20.285], [0.711, 1.554, 20.152], [2.478, 6.592, 24.457], [0.728, 9.085, 22.692], [0.731, 6.564, 22.501], [7.72, 6.632, 18.914], [0.728, 3.835, 22.689], [5.978, 2.718, 22.982], [7.729, 0.051, 24.08], [2.476, 4.15, 24.509], [7.727, 6.565, 22.501], [3.384, 2.349, 14.858], [4.227, 1.314, 22.498], [7.729, 5.301, 24.081], [0.731, 1.313, 22.496], [9.479, 2.717, 22.982], [7.806, 3.361, 19.251], [5.98, 4.146, 24.511], [7.032, 0.027, 19.713], [4.228, 5.301, 24.083], [7.73, 1.313, 22.497], [2.491, 8.297, 13.672], [0.729, 5.301, 24.08], [9.479, 6.588, 24.455], [2.648, 8.943, 19.046], [4.229, 3.836, 22.694], [10.286, 5.206, 19.712], [9.479, 7.967, 22.986], [2.764, 10.288, 14.178], [4.232, 9.088, 22.691], [9.478, 1.337, 24.451], [7.192, 1.318, 16.982], [2.48, 7.968, 22.985], [4.236, 1.624, 20.317], [0.729, 0.052, 24.078], [4.183, 10.309, 19.408], [5.77, 0.221, 17.998], [5.675, 5.067, 19.897], [5.978, 9.395, 24.516], [6.468, 8.846, 17.944], [9.479, 4.148, 24.509], [4.862, 2.092, 18.46], [7.878, 1.728, 20.314], [0.321, 1.236, 15.805], [0.577, 6.907, 20.377], [5.98, 1.336, 24.449], [7.729, 3.836, 22.692], [5.976, 6.587, 24.457], [2.247, 9.21, 17.118], [8.902, 8.49, 14.824], [3.529, 4.741, 14.77], [2.643, 0.64, 16.081], [0.243, 4.968, 12.196], [6.313, 3.908, 17.595], [6.158, 1.011, 14.547], [2.584, 5.285, 19.862], [4.863, 10.496, 16.217], [1.071, 7.438, 18.524], [8.283, 4.249, 16.401], [1.23, 2.591, 18.496], [5.279, 7.485, 16.473], [9.152, 9.441, 16.872], [7.886, 5.193, 20.407], [1.428, 10.292, 19.867], [4.878, 5.283, 16.53], [9.956, 6.373, 15.732], [0.312, 0.458, 13.205], [2.815, 1.613, 12.734]]}, "structure_after_r2SCAN": {"cell_angstrom": [10.5, 10.5, 30.0], "elements": "Si Si O O O Si O Si Si O O Si O O Si O O O O O O Si O O Si Si Si Si O O O Si O O O O Si O Si O O O O O Si O O O Si O O Si O Si O O Si O O O Si O Si O O O O O Si O Si O Hf O Hf O O O O O O O O O Hf Hf Hf Hf O O O O O O O Hf Hf Hf O O O O O Hf Hf O O O O Hf O Hf O O O Hf O Hf Hf O Hf O O Hf O O O O Hf Hf Hf O Hf O O O O O Hf O Hf O O O O La La Sm O La La O O O O O La O Sm O O O O La", "tags": "11010011101110000100101101000010011000100000001101111100010111110011101111111111112121212122211211222122222122221212212212121221212111212111122211111111111111111111", "positions_angstrom": [[9.95, 3.538, 12.427], [5.722, 7.496, 9.845], [6.332, 1.3, 5.484], [5.915, 6.518, 13.386], [5.314, 8.679, 8.691], [4.929, 1.329, 6.338], [5.888, 3.906, 13.849], [7.375, 3.682, 10.695], [0.413, 9.964, 11.84], [9.841, 3.925, 7.211], [6.804, 4.952, 11.515], [10.064, 1.323, 14.332], [2.626, 3.797, 12.481], [1.359, 10.039, 5.73], [8.41, 9.022, 7.678], [3.289, 8.158, 5.911], [5.456, 6.79, 6.707], [8.519, 3.176, 11.752], [3.045, 9.826, 7.924], [9.927, 9.384, 7.249], [4.466, 6.566, 10.275], [8.284, 3.799, 7.673], [5.14, 1.252, 12.446], [0.405, 2.468, 11.644], [10.483, 0.13, 6.376], [5.834, 8.07, 12.795], [7.74, 1.018, 6.258], [6.879, 6.454, 7.402], [4.402, 2.863, 6.418], [0.426, 1.409, 7.246], [1.041, 0.388, 10.598], [3.821, 6.833, 6.69], [3.861, 0.31, 5.647], [8.257, 5.239, 13.809], [10.05, 2.898, 13.92], [8.003, 7.577, 7.073], [0.567, 2.962, 7.637], [3.082, 6.84, 8.168], [0.16, 1.74, 10.242], [7.867, 2.301, 7.245], [8.279, 9.181, 9.27], [9.19, 0.723, 5.505], [6.716, 6.516, 9.021], [3.444, 5.372, 6.063], [4.472, 10.071, 8.697], [1.948, 3.514, 7.063], [8.614, 0.696, 14.652], [4.489, 0.306, 10.174], [2.856, 9.693, 6.293], [7.03, 0.194, 11.003], [6.21, 2.564, 10.419], [3.38, 5.784, 9.373], [6.35, 8.053, 11.219], [8.531, 5.487, 15.495], [8.104, 3.951, 9.264], [0.556, 2.949, 9.255], [3.469, 4.04, 7.013], [1.373, 8.752, 12.027], [7.447, 10.14, 7.04], [0.776, 8.278, 14.829], [6.73, 5.086, 13.177], [9.204, 1.117, 9.865], [1.847, 5.117, 11.939], [2.356, 6.283, 12.901], [3.98, 4.497, 8.518], [5.157, 0.792, 7.871], [2.154, 5.379, 10.335], [9.356, 9.593, 11.574], [5.711, 1.111, 10.963], [7.414, 4.981, 6.977], [8.444, 10.275, 10.42], [4.311, 8.506, 12.853], [7.597, 8.13, 19.522], [2.67, 2.214, 20.772], [9.19, 0.683, 16.998], [6.729, 9.051, 13.735], [9.574, 7.491, 20.707], [7.518, 6.762, 15.719], [6.164, 7.52, 20.747], [1.841, 5.084, 16.683], [4.23, 7.263, 18.597], [9.686, 0.821, 18.907], [2.671, 9.103, 24.443], [9.787, 2.326, 20.909], [2.668, 2.418, 22.918], [1.584, 4.243, 18.428], [6.168, 7.667, 22.923], [1.332, 7.103, 16.395], [4.419, 6.264, 22.437], [6.15, 2.097, 20.852], [9.67, 9.099, 24.448], [7.918, 8.786, 22.63], [2.668, 1.042, 24.39], [2.634, 7.524, 20.781], [3.078, 7.079, 15.308], [4.421, -0.247, 24.015], [4.487, 6.149, 20.215], [0.898, 1.32, 20.064], [2.669, 6.293, 24.393], [0.919, 8.786, 22.627], [0.922, 6.265, 22.436], [7.904, 6.417, 18.732], [0.919, 3.536, 22.625], [6.169, 2.419, 22.918], [7.92, -0.248, 24.016], [2.667, 3.851, 24.444], [7.917, 6.266, 22.437], [3.627, 2.219, 14.85], [4.418, 1.015, 22.434], [7.919, 5.002, 24.016], [0.921, 1.014, 22.432], [9.669, 2.418, 22.917], [7.956, 3.089, 19.148], [6.17, 3.847, 24.447], [7.297, -0.215, 19.563], [4.419, 5.002, 24.018], [7.92, 1.014, 22.433], [2.485, 8.24, 13.661], [0.92, 5.002, 24.015], [9.67, 6.289, 24.39], [2.799, 8.705, 18.996], [4.419, 3.537, 22.63], [10.53, 4.882, 19.534], [9.669, 7.668, 22.922], [2.721, 10.227, 14.232], [4.422, 8.789, 22.626], [9.669, 1.038, 24.386], [7.226, 1.193, 16.928], [2.67, 7.669, 22.92], [4.385, 1.369, 20.268], [0.92, -0.247, 24.014], [4.361, 10.055, 19.384], [5.889, 0.014, 17.944], [5.84, 4.846, 19.783], [6.168, 9.096, 24.452], [6.523, 8.619, 17.883], [9.67, 3.849, 24.445], [4.886, 1.859, 18.38], [8.068, 1.492, 20.239], [0.338, 1.193, 15.766], [0.811, 6.561, 20.299], [6.17, 1.037, 24.385], [7.92, 3.537, 22.628], [6.166, 6.288, 24.393], [2.38, 9.021, 17.09], [8.938, 8.386, 14.747], [3.638, 4.639, 14.669], [2.698, 0.632, 16.24], [0.202, 4.936, 12.15], [6.336, 3.757, 17.607], [6.123, 0.967, 14.556], [2.76, 5.065, 19.755], [4.953, 10.28, 16.195], [1.2, 7.26, 18.481], [8.226, 4.149, 16.287], [1.56, 2.267, 18.342], [5.304, 7.382, 16.358], [9.182, 9.326, 16.803], [8.164, 4.991, 20.323], [1.612, 10.063, 19.862], [4.962, 5.148, 16.441], [9.984, 6.232, 15.701], [0.323, 0.426, 13.185], [2.816, 1.486, 12.761]]}, "notes_on_the_results": {"known_limit": "Where our DFT code holds a lanthanide's 4f shell in the core, it uses pslibrary's PAW files with an added f projector. That projector was set by agreement with VASP, so a repeat in VASP isn't wholly independent. "}, "run_times": ["melt and quench of 2 cells with the learned potential PET-MAD, 64 runs (164 atoms): 2,258 to 6,462 s each on 4 vCPUs (AMD EPYC, Intel Xeon).", "r²SCAN relaxation in our DFT code, 128 runs (164 atoms): 135 to 974 s each on 16 vCPUs (AMD EPYC, Intel Xeon).", "HSE06 single point in our DFT code, 4 runs (164 atoms): 419 to 680 s each on 16 vCPUs (AMD EPYC, Intel Xeon)."]}